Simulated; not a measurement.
{"molecule": "Zr(NEtMe)4", "what": "The cross section and rate for the ionisation of tetrakis(ethylmethylamido)zirconium (TEMAZ) by electrons, with its polarisability, in the gas", "formula": "C12H32N4Zr", "ligands": {"NEtMe": "ethylmethylamido"}, "about": "Each species is calculated as one molecule in vacuum, in its lowest form found. Molecules are chosen to fill series, and some have never been made.", "series": ["The ions of M(NEtMe)4, in the gas", "The ions of ZrX4, in the gas", "The ions of ZrCl₄₋ₙ(NEtMe)ₙ, in the gas", "The ions of Zr(NEtMe)ₙ, in the gas"], "method": {"structure": "The lowest form found of the neutral, a singlet, from starts that the learned potential OrbMol-v2 proposed. It was relaxed in ωB97X-D3(BJ), in PySCF.", "cross_section": "The binary-encounter-Bethe (BEB) model of Kim and Rudd (Phys. Rev. A 50, 3954), a formula with no fitted constant, on the binding and kinetic energies of Hartree–Fock orbitals from PySCF 2.15.1. Those are in def2-TZVP. The level with the largest share (91%) of the orbital that ωB97X-D3(BJ)'s ion lacks is moved to ωB97M-V's vertical ionisation energy, as is any that lies above that, and the others keep Hartree–Fock's energies, which are often too deep. The rates depend strongly on those levels, so they're rougher than the peak. It's the total over all the ions that a collision gives, but leaves out excitation followed by autoionisation. Orbitals of like energies are listed together. Atoms beyond Ne have that basis uncontracted, and SBKJC core potentials, after Huo and Kim (Chem. Phys. Lett. 319, 576). Ionisation from those cores is left out.", "on_G₀W₀'s_levels": "The same sum, on ωB97X-D3(BJ)'s orbitals in that basis, with their binding energies from PySCF's G₀W₀ (density-fitted, by analytic continuation), and with no level moved. Each estimates a band of the photoelectron spectrum, without spin–orbit coupling, though beyond about 20 eV a real band often breaks up into satellites. Levels that DFT puts deeper than 40 eV only keep DFT's energies, and are marked so. A level's make-up is Löwdin's, in the free atoms' orbitals.", "dipole_and_polarisability": "ωB97M-V without its VV10 term, in PySCF, with all electrons in x2c-TZVPPall and diffuse functions. The polarisability is the electronic part alone, from the dipole in small static fields."}, "checks_against_measurements": ["On 1 measured peak cross section of a transition metal's compound, BEB on Hartree–Fock's levels is off by 0.30 Å² (2.0%), but that is too few to judge. BEB on G₀W₀'s levels is off by 9.7%.", "The rates, and the cross sections away from the peak, aren't checked.", "On 23 measured first photoelectron bands of transition metals' compounds (mostly closed shells), G₀W₀ is off by a mean of 0.25 eV (2.6%) and at most 0.7 eV, which passes the limit of 5% that was set beforehand. Their deeper levels aren't checked.", "On 16 measured polarisabilities (of hydrides, halides, three metallocenes and OsO4), ωB97M-V is off by a mean of 0.31 Å³ (3.6%), which passes the limit of 6% that was set beforehand, as do its trends. It had no case like this one, so this counts as unchecked."], "vertical_ionisation_energy_eV": {"ωB97M-V": 7.36, "PBE0-D3(BJ)": 6.9, "r²SCAN-D4": 6.57, "B2GP-PLYP-D3(BJ)": 7.3}, "Hartree–Fock_orbitals_[binding_eV,kinetic_eV,electrons]": [[8.7, 41.5, 4, "moved to the ionisation energy"], [9.3, 39.3, 4], [11.7, 41.4, 4], [11.9, 42.0, 2], [12.2, 40.9, 2], [13.1, 33.8, 10], [13.5, 30.3, 4], [13.8, 31.0, 2], [14.2, 30.7, 4], [14.6, 28.3, 4], [14.8, 31.9, 4], [15.3, 26.5, 4], [15.7, 30.9, 4], [16.2, 29.9, 4], [16.7, 29.5, 8], [17.1, 26.0, 6], [17.5, 24.0, 2], [21.3, 37.5, 8], [24.1, 37.5, 8], [27.1, 37.0, 8], [31.6, 46.0, 8], [40.9, 40.3, 6], [68.0, 27.7, 2], [305.7, 436.0, 24], [422.0, 601.9, 8]], "BEB_cross_section_Å²": {"8 eV": 0.288, "10 eV": 1.41, "12 eV": 2.85, "15 eV": 6.53, "20 eV": 16.1, "30 eV": 30.7, "50 eV": 43.1, "70 eV": 46.0, "100 eV": 45.0, "200 eV": 35.8, "500 eV": 21.0, "1000 eV": 12.8}, "its_peak": {"eV": 76, "Å²": 46.1}, "BEB_rate_coefficient_for_Maxwellian_electrons_m³_per_s": {"kT = 2 eV": {"value": 1.8e-15, "with_the_methods'_highest_and_lowest_ionisation_energies": [1.8e-15, 2.7e-15]}, "kT = 3 eV": {"value": 1.1e-14, "with_the_methods'_highest_and_lowest_ionisation_energies": [1.1e-14, 1.4e-14]}, "kT = 5 eV": {"value": 6.3e-14, "with_the_methods'_highest_and_lowest_ionisation_energies": [6.3e-14, 7e-14]}, "kT = 10 eV": {"value": 3.1e-13, "with_the_methods'_highest_and_lowest_ionisation_energies": [3.1e-13, 3.3e-13]}}, "on_G₀W₀'s_levels": {"G₀W₀_levels_[binding_eV,kinetic_eV,electrons,make-up]": [[7.6, 42.7, 4, "73% N 2p"], [8.2, 40.2, 4, "62% N 2p"], [10.5, 43.3, 6, "41% N 2p, 23% C 2p"], [10.8, 42.5, 2, "40% N 2p, 23% C 2p"], [12.2, 33.4, 8, "54% C 2p, 36% H 1s"], [12.2, 37.3, 2, "63% C 2p, 23% H 1s"], [12.6, 31.3, 4, "56% C 2p, 36% H 1s"], [12.8, 31.9, 2, "58% C 2p, 32% H 1s"], [13.2, 31.4, 4, "52% C 2p, 36% H 1s"], [13.6, 30.1, 6, "59% C 2p, 32% H 1s"], [13.6, 32.4, 2, "56% C 2p, 25% H 1s"], [14.1, 27.0, 4, "58% C 2p, 33% H 1s"], [14.4, 31.5, 4, "56% C 2p, 20% H 1s"], [14.8, 30.0, 4, "56% C 2p, 22% H 1s"], [15.2, 30.3, 8, "55% C 2p, 21% H 1s"], [15.7, 26.5, 6, "56% C 2p, 24% H 1s"], [16.0, 24.1, 2, "57% C 2p, 24% H 1s"], [18.9, 38.4, 8, "31% H 1s, 29% C 2p"], [21.2, 38.6, 8, "38% C 2s, 32% H 1s"], [23.6, 38.0, 8, "52% C 2s, 26% H 1s"], [26.7, 46.4, 8, "37% N 2s, 31% C 2s"], [35.5, 40.1, 6, "94% Zr 4p"], [59.6, 27.7, 2, "95% Zr 4s", "DFT's"], [279.7, 435.5, 24, "99% C 1s", "DFT's"], [391.0, 601.4, 8, "100% N 1s", "DFT's"]], "BEB_cross_section_Å²": {"8 eV": 0.177, "10 eV": 1.74, "12 eV": 3.8, "15 eV": 9.21, "20 eV": 21.0, "30 eV": 37.5, "50 eV": 50.6, "70 eV": 53.2, "100 eV": 51.4, "200 eV": 40.4, "500 eV": 23.5, "1000 eV": 14.2}, "its_peak": {"eV": 72, "Å²": 53.2}, "BEB_rate_coefficient_for_Maxwellian_electrons_m³_per_s": {"kT = 2 eV": 2.3e-15, "kT = 3 eV": 1.4e-14, "kT = 5 eV": 8.1e-14, "kT = 10 eV": 3.9e-13}, "agreement": "Its first level, at 7.55 eV, is 3% above ωB97M-V's vertical ionisation energy. Its peak is 15% above that on Hartree–Fock's levels, and its rate at kT = 3 eV is 31% above theirs."}, "in_ωB97M-V": {"dipole_moment_D": 0.13, "mean_polarisability_Å³": 34.6}, "atoms_in_ωB97X-D3(BJ)_Å": "Zr 0.000 0.000 0.000; C -2.364 0.804 2.015; C -2.027 -0.662 2.275; N -0.978 -1.153 1.401; C -0.615 -2.522 1.707; H -3.210 1.127 2.640; H -1.507 1.458 2.236; H -2.650 0.971 0.962; H -2.942 -1.277 2.149; H -1.729 -0.779 3.339; H -1.475 -3.213 1.595; H 0.187 -2.873 1.038; H -0.244 -2.628 2.747; C 3.971 -1.576 -0.059; C 3.017 -0.639 -0.805; N 1.620 -1.026 -0.731; C 1.301 -2.256 -1.430; H 3.961 -2.590 -0.488; H 5.007 -1.204 -0.112; H 3.685 -1.658 1.002; H 3.111 0.380 -0.392; H 3.336 -0.571 -1.866; H 1.720 -3.158 -0.943; H 0.205 -2.398 -1.473; H 1.663 -2.243 -2.477; C 1.752 0.713 2.558; C 1.382 2.036 1.895; N 0.624 1.850 0.672; C 0.199 3.113 0.103; H 0.852 0.151 2.860; H 2.335 0.072 1.877; H 2.364 0.881 3.456; H 0.802 2.651 2.616; H 2.307 2.613 1.685; H -0.437 3.687 0.808; H -0.390 2.953 -0.812; H 1.061 3.759 -0.158; C -0.503 0.069 -3.948; C -0.658 0.936 -2.697; N -1.288 0.275 -1.564; C -2.671 -0.094 -1.764; H 0.026 0.621 -4.742; H 0.071 -0.840 -3.714; H -1.480 -0.237 -4.352; H -1.213 1.863 -2.956; H 0.351 1.275 -2.386; H -3.077 -0.535 -0.841; H -3.296 0.784 -2.025; H -2.807 -0.844 -2.567", "run_times": ["ωB97X-D3(BJ) relaxations of a neutral species, with its vibrations, and its single points in four functionals and with spin–orbit coupling, and its ions at that structure, its Hartree–Fock orbitals and its dipole in small fields, in PySCF (49 atoms): 8,292 s on 32 vCPUs (AMD EPYC).", "ωB97X-D3(BJ) single points of a neutral and its cation, with the neutral's Hartree–Fock orbitals and G0W0 levels, in PySCF (49 atoms): 3,535 s on 60 vCPUs (AMD EPYC)."]}